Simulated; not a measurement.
{"formula": "KVO3", "space_group": "Pbcm", "property": "relaxed structure and ground state", "method": {"name": "revPBE+D3", "program": "dft", "in_general": "The crystal is relaxed with density functional theory in a plane-wave PAW code, using revPBE+D3, with spin. That is revPBE, a GGA functional, with the D3(BJ) correction for dispersion forces. DFT starts from a learned potential's guess (PET-MAD or PET-OMat) where that lies near the starting structure, and from the starting structure too where the guess goes far. A few collinear magnetic orders are tried wherever a moment survives, and the relaxation keeps the starting symmetry unless such an order lowers it. All this is at 0 K, for perfectly ordered crystals, without zero-point energy, spin–orbit coupling or a Hubbard U."}, "structure": {"cell": {"a": 5.257, "b": 10.711, "c": 5.7}, "sites": [["K", "4d", 0.058, 0.105, 0.25], ["V", "4d", 0.4755, 0.8397, 0.25], ["O", "4c", 0.4133, 0.25, 0], ["O", "4d", 0.1603, 0.8513, 0.25], ["O", "4d", 0.3939, 0.4793, 0.25]], "relaxed_in": "revPBE+D3", "starting_structure": "a measured one from the Crystallography Open Database", "before_relaxation": {"space_group": "Pbcm", "cell": {"a": 5.176, "b": 10.794, "c": 5.68}, "sites": [["K", "4d", 0.0643, 0.1046, 0.25], ["V", "4d", 0.4765, 0.8383, 0.25], ["O", "4c", 0.4112, 0.25, 0], ["O", "4d", 0.1602, 0.8514, 0.25], ["O", "4d", 0.3893, 0.4759, 0.25]]}}, "values": {"volume_Å3_per_atom": 16.05, "density_g_per_cm3": 2.86, "formation_energy_eV_per_atom": -2.268, "band_gap_eV": 3.04, "least_direct_gap_eV": 3.07, "magnetic_order": "none"}, "measured": ["Measured at an unlisted temperature: a = 5.176 Å, b = 10.794 Å and c = 5.680 Å (Hawthorne and Calvo, Journal of Solid State Chemistry 22, 157, 1977; COD 1527491). The relaxed volume is 1.1% larger. In the measured cell, the relaxed fractional coordinates put every atom within 0.05 Å of its measured place."], "notes_on_the_results": {"notes": ["Relaxed KVO₃: space group Pbcm, 20 atoms in the primitive cell, 16.05 Å³ per atom, 2.86 g/cm³", "Neighbours: K has 8 O at 2.73 to 3.18 Å [2 more O at 3.47 Å]. V has 4 O (1 at 1.65, 1 at 1.66 and 2 at 1.82 Å) [VO₄ tetrahedron, uneven bonds, angles 103 to 111°]. O1 has 2 V at 1.82 Å (142° apart) and 2 K at 2.82 Å. O2 has 1 V at 1.66 Å and 4 K (1 at 2.77, 1 at 2.88 and 2 at 3.11 Å). O3 has 1 V at 1.65 Å and 2 K at 2.73 and 3.18 Å. The shortest V–V distance is 3.44 Å, K–V 3.51 Å and K–K 3.68 Å.", "Formation energy: −2.268 eV per atom, from bcc K (space group Im-3m), bcc V (space group Im-3m) and O₂ molecules.", "Magnetism: no moments survive from a start with parallel spins.", "Band gap (revPBE+D3): 3.04 eV, indirect, from a point near k = (0.5, 0, 0.4) to the zone-boundary point k = (0.5, 0, 0). The least direct gap is 3.07 eV, at the zone-boundary point k = (0.5, 0, 0). Here k is in the reciprocal axes of the conventional cell."]}, "run_times": {"this_calculation": ["revPBE+D3 single point, 2 runs (20 atoms): 12 s (36 k-points, spin-polarised) and 16 s (144 k-points) on 4 vCPUs (AMD EPYC).", "revPBE+D3 relaxation (20 atoms, 36 k-points, 7 steps): 14 s on 4 vCPUs (AMD EPYC).", "revPBE+D3 single point with band energies (20 atoms, 36 k-points, bands at 73 k-points): 7 s on 16 vCPUs (AMD EPYC).", "revPBE+D3 single point with band energies (20 atoms, 36 k-points, bands at 11 k-points): 9 s on 4 vCPUs (AMD EPYC).", "s-dftd3, D3 dispersion energies at several volumes (20 atoms): 2 s on 4 vCPUs (AMD EPYC).", "Together these used 5.4 vCPU-minutes."]}}